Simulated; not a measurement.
{"formula": "Y3Mg2RhIr2Sn", "space_group": "Amm2", "property": "Bader charges", "method": {"name": "r²SCAN, with Bader's analysis of the density", "program": "our DFT code", "known_error": "In our tests on over 100 crystals, our DFT code's and VASP's mean charges of an element differed by 0.01 e in the median, and by about 0.3 e at most, in perchlorates, where our DFT code's match a calculation with all the electrons."}, "notes": ["A Bader charge is not an oxidation state: in a salt it's usually smaller, and in an alloy it also counts how the atoms share the space.", "Our own script averages the atoms' charges, and gives any maximum of the density on a bond between two like atoms of a non-metal or metalloid to those atoms.", "Electrons between the atoms, as in an electride, count as an atom's unless the density has a maximum there.", "The values leave out spin–orbit coupling."], "values": {"mean_charges_e": {"Y": 1.66, "Mg": 1.44, "Rh": -2.55, "Ir": -2.59, "Sn": -0.14}, "mean_basin_volumes_Å3": {"Y": 15.6, "Mg": 7.0, "Rh": 33.7, "Ir": 34.8, "Sn": 22.8}}, "structure": {"cell": {"a": 4.01, "b": 12.654, "c": 7.368}, "sites": [["Y", "2a", 0, 0, 0], ["Y", "4d", 0, 0.2042, 0.3754], ["Mg", "4e", 0.5, 0.1231, 0.7088], ["Rh", "2a", 0, 0, 0.5767], ["Ir", "4e", 0.5, 0.1664, 0.0827], ["Sn", "2b", 0.5, 0, 0.3364]], "relaxed_in": "r²SCAN", "starting_structure": "a calculated one from the Open Quantum Materials Database"}, "ground_state": {"method": "r²SCAN", "program": "our DFT code", "energy_above_hull_meV_per_atom": 37, "magnetic_order": "none"}, "run_times": {"this_property": ["Our DFT code, r²SCAN single point with Bader charges (9 atoms, 480 k-points): 50 s on 4 vCPUs (AMD EPYC)."]}}